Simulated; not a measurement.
{"formula": "LiGaRh4O8", "space_group": "F-43m", "property": "Seebeck coefficient against doping and temperature", "of": {"carriers": "holes"}, "method": {"name": "Boltzmann equation at a constant relaxation time, on HSE06's bands with spin–orbit coupling, as our own script fitted them to its levels and r²SCAN's", "program": "The DFT code and BoltzTraP2 26.3.1", "known_error": "In our only tests with gaps over 1 eV in r²SCAN, on three oxides and TiCoSb, whose gaps reach 2.2 eV, it fell short of all 14 measured coefficients, typically by a third."}, "notes": ["BoltzTraP2 interpolated the bands from 59 k-points that symmetry leaves distinct, and misses further points near the edges by about 1 meV.", "Each mass is that of one parabolic band with as many holes and the same conductivity or Seebeck coefficient.", "While one sign of carrier conducts, the coefficient depends on how the relaxation time changes with energy, and not on its length. The second set of values has scattering in proportion to the density of states, which in doped crystals missed measurements by more, nearly always falling short, and sometimes had the wrong sign.", "Doping only moves the Fermi level in the static crystal's bands, which is crude at 10²¹ per cm³. Phonon drag and polarons are left out, and whether the crystal can be so doped or so heated isn't calculated.", "The remaining notes are on the crystal's structure and ground state.", "In our tests on compounds of Rh, Ir, Pd, Pt or Au with oxygen or a halogen, the gap in r²SCAN was typically 30 to 50% narrower than HSE06's, which may itself be too wide."], "caution": "Some of these results are doubtful; see the notes after them.", "values": {"net_doping_per_cm3": [1e+18, 1e+19, 1e+20, 1e+21], "seebeck_coefficient_microvolt_per_K": {"300 K": [739, 541, 346, 168], "600 K": [835, 637, 439, 245], "900 K": [878, 680, 481, 284]}, "seebeck_coefficient_with_scattering_by_density_of_states_microvolt_per_K": {"300 K": [648, 450, 256, 85], "600 K": [762, 563, 366, 175], "900 K": [830, 632, 434, 240]}, "conductivity_over_relaxation_time_1e18_per_ohm_m_s": {"300 K": [0.0088, 0.088, 0.87, 7.7], "600 K": [0.0052, 0.052, 0.52, 4.8], "900 K": [0.0036, 0.036, 0.35, 3.4]}, "fermi_level_below_the_valence_band_top_eV": {"300 K": [-0.15, -0.09, -0.03, 0.04], "600 K": [-0.39, -0.27, -0.15, -0.02], "900 K": [-0.64, -0.46, -0.29, -0.1]}, "conductivity_mass_in_electron_masses": {"300 K": [3.2, 3.2, 3.3, 3.7], "600 K": [5.4, 5.4, 5.4, 5.8], "900 K": [7.9, 7.9, 7.9, 8.3]}, "seebeck_mass_in_electron_masses": {"300 K": [6.7, 6.7, 6.8, 7.2], "600 K": [7.1, 7.1, 7.1, 7.0], "900 K": [6.5, 6.5, 6.5, 6.4]}, "highest_power_factor_over_relaxation_time_1e10_W_per_m_K2_s": {"300 K": 22, "600 K": 29, "900 K": 27}, "doping_at_that_power_factor_per_cm3": {"300 K": 1e+21, "600 K": 1e+21, "900 K": 1e+21}, "seebeck_coefficient_at_that_power_factor_microvolt_per_K": {"300 K": 168, "600 K": 245, "900 K": 284}, "gap_of_these_bands_eV": 2.67}, "structure": {"cell": {"a": 8.472}, "sites": [["Li", "4a", 0, 0, 0], ["Ga", "4c", 0.25, 0.25, 0.25], ["Rh", "16e", 0.6269, 0.6269, 0.6269], ["O", "16e", 0.3792, 0.3792, 0.3792], ["O", "16e", 0.8637, 0.8637, 0.8637]], "relaxed_in": "r²SCAN", "starting_structure": "a calculated one from the Materials Cloud three-dimensional crystals database, as copied in the data set Massive Atomic Diversity"}, "ground_state": {"method": "r²SCAN", "program": "dft", "energy_above_hull_meV_per_atom": 11, "magnetic_order": "none"}, "notes_on_the_results": {"notes": ["The bands are r²SCAN's, corrected by a fit to HSE06's own levels at 34 k-points. Near the edges the fit misses a point that is left out of it by about 6 meV, on average.", "The bands have a gap of 2.67 eV, against a gap of 1.20 eV in r²SCAN with spin–orbit coupling.", "Within 0.3 eV of their top, the valence bands have maxima at X (3 valleys), at X (3 valleys, 0.05 eV lower), at Γ (one valley, 0.23 eV lower), at W (6 valleys, in one spin–orbit branch, 0.24 eV lower) and further off at other points. Valleys with a barrier of under 15 meV between them count as one. Where the coupling parts the spins, a valley that is named for a point may lie beside it.", "The highest power factor is sought among the dopings of 10¹⁷ to 10²¹ per cm³ that give the coefficient the carriers' own sign, and leave the Fermi level within 0.5 eV of the gap. At 300, 600 and 900 K it is still rising at one of those limits."]}, "run_times": {"this_property": ["r²SCAN+SOC single point with band energies, 3 runs (14 atoms, 4×4×4 k-mesh): from 10 s (bands at 20 k-points) to 33 s (bands at 43 k-points) on 16 vCPUs (Intel Xeon), summing to 56 s.", "r²SCAN+SOC single point with band energies (14 atoms, 4×4×4 k-mesh, bands at 4 k-points): 22 s on 4 vCPUs (Intel Xeon).", "Gaussian-process model of a hybrid's correction to the bands, 3 runs: 1 to 2 s each on 4 vCPUs, summing to 4 s.", "HSE06+SOC single point with band energies, 2 runs (14 atoms, 3×3×3 k-mesh, light settings): 3.0 min (bands at 12 k-points) and 3.8 min (bands at 18 k-points) on 16 vCPUs (Intel Xeon).", "BoltzTraP2, band interpolation and Boltzmann transport (14 atoms, 28 bands, 59 irreducible k-points): 9 s on 4 vCPUs (AMD EPYC).", "BoltzTraP2, band interpolation and search for valleys (14 atoms, 28 bands, 59 irreducible k-points): 4 s on 4 vCPUs (AMD EPYC).", "Together these used 2.1 vCPU-hours."]}}